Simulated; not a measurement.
{"subject": "Diffusion of one Ir adatom on bare β-Si₃N₄(0001)", "series": ["Adatoms on bare β-Si₃N₄(0001), in which the adatom changes", "Ir adatoms on bare faces of compounds and semiconductors, in which the substrate changes"], "substrate": "The cell has H₁₈N₆₀Si₄₅ and one adatom, in 13.16 × 13.16 Å at 120°, and is 22.8 Å high. The slab was cut from the bulk crystal, with five atomic planes. Its lowest layers are held at the bulk's places, and their cut bonds are capped with H. Its top was annealed with the learned potential PET-MAD-S 1.6, and r²SCAN+rVV10 then chose among several forms. Its lattice constants are r²SCAN+rVV10's. This is the cleaved face, whose threefold Si and twofold N atoms have states in the gap. The crystal's own narrow channels run straight through the slab, to its held back. So a structure in which the slab's atoms have moved far can count some of that gain as binding. The clean slab was relaxed in each semilocal method, also from one random shake, which found nothing lower by over 0.02 eV.", "method": {"r²SCAN+rVV10": "Plane-wave PAW in the DFT code, with a cutoff of 570 eV (the middle of a smooth one), 2 × 2 k-points centred on Γ, Gaussian smearing of 0.01 eV extrapolated to zero, and a dipole correction. Spin is collinear, with a free moment. Each site and saddle is converged to 0.03 eV/Å on DFT's own forces, and each saddle's DFT curvature along its path is negative or nearly zero, unless a doubt says otherwise. Forces had an SCF tolerance of 1e-6 eV an atom, which is looser than the default. Each energy had the default, and the program's search for lower electronic states.", "rev-vdW-DF2": "Converged in the same way in the same cell, with a cutoff of 510 eV. Its points began at r²SCAN+rVV10's, and it had no search of its own for other sites or paths.", "PBEsol": "Converged in the same way in the same cell, with a cutoff of 510 eV. Its points began at r²SCAN+rVV10's, and it had no search of its own for other sites or paths.", "HSE06+D3(BJ)": "Single points on r²SCAN+rVV10's structures, at 510 eV, with the search for lower electronic states. D3 has its published weights, under which its coefficients can jump along a path, so the barriers are HSE06's without it. Only each route's highest saddle was repeated.", "search": "The learned potential PET-MAD-S v1.6.0, corrected to this case's 28 r²SCAN+rVV10 points, proposed the structures. From 17 unlike places it found 3 sites and traced 4 paths between sites. Exchange with the surface's atoms isn't covered. Every energy here is DFT's, but which sites a saddle joins, and the stability of each point in other directions, rest on that corrected potential. Routes that stop at a minimum beneath the surface weren't sought.", "left_out": "The energies have no zero-point or thermal part, and no spin–orbit coupling. The cell is neutral, and the surface has no defects but those named."}, "known_errors": ["Against 87 measured barriers on flat faces, mostly of metals, r²SCAN+rVV10's median error is 26% (0.08 eV), more often too high than too low, which misses our mark of 20%. Between cases that share an adatom or a substrate and differ by over 0.1 eV, it has the right order in 169 of 186 pairs, with a mean error of 47% of the mean difference. The measurements have errors too, and those of different laboratories sometimes differ severalfold. Only 9 of them aren't on metals (Ge(001), Si(001), TiO2(110), graphene), and there the median error is 31% (0.09 eV), or 26% in PBEsol.", "Against 26 measured adsorption energies of metal atoms, nearly all on metals, r²SCAN+rVV10's median error is 26% (0.53 eV; always guessing the measured median gives 15%), and it binds too strongly in 21. That misses our mark of 10%.", "A harder search from other starts, begun on another potential, was made for 19 random cases of this sort (4 slower ones, on the less symmetric faces above all, had not ended, and may do worse). It changed 1 of 18 barriers by over 0.03 eV (+0.12 eV), and 3 more had a value in only one of the searches. Rearranged structures are only met by chance, and it met one over 0.1 eV below the usual search's lowest in 4 of those cases. In one its lowest site was 0.1 eV (3%) lower.", "Thicker or wider slabs of this sort weren't tried with an adatom."], "meanings": "An adsorption energy is from the clean slab and the free atom, and is negative where the atom binds. A barrier for hopping is the highest saddle on the lowest route that was found from the adatom's lowest site to a copy of it, less that site's energy. A structure counts as rearranged, and not as a site, if an atom of the slab has left its place, or if the adatom lies over 2 Å below where it would touch the slab from above (by covalent radii).", "energies_eV": {"barrier for hopping, in the easiest direction": {"r²SCAN+rVV10": 2.687, "rev-vdW-DF2": 2.622, "PBEsol": 2.929, "HSE06": 2.516}, "adsorption energy": {"r²SCAN+rVV10": -6.008, "rev-vdW-DF2": -6.217, "PBEsol": -6.865, "HSE06+D3(BJ)": -5.781}}, "agreement_between_methods": ["The barrier for hopping spans 0.413 eV among these 4 methods, or 15% of their mean size.", "The adsorption energy spans 1.084 eV among these 4 methods, or 17% of their mean size.", "They agree on the sign of each energy that more than one of them gives."], "rates_per_second": {"about": "At 25, 100, 250 and 400 °C, for crossing one copy of that saddle from the site that its barrier counts from, by transition-state theory with no tunnelling or recrossing. Every method takes r²SCAN+rVV10's prefactors, which treat the adatom alone, on a held slab, as a quantum harmonic oscillator. The prefactors haven't been checked against measurements, and an error of 0.1 eV in a barrier changes a rate 49-fold at 25 °C and 5.6-fold at 400 °C.", "hopping, in the easiest direction": {"prefactor": "4.1e12, 4.1e12, 4.1e12, 4.0e12 (from vibrations of 3.3, 3.7 and 5.8 THz at the site, and 2.7 and 6.6 THz across the saddle)", "r²SCAN+rVV10": "1.6e-33, 2.1e-24, 5.3e-14, 3.1e-8", "rev-vdW-DF2": "1.9e-32, 1.6e-23, 2.2e-13, 9.5e-8", "PBEsol": "1.3e-37, 1.1e-27, 2.5e-16, 4.8e-10", "HSE06": "1.2e-30, 4.2e-22, 2.3e-12, 5.9e-7", "fastest_over_slowest": "9.6e6, 3.8e5, 9.5e3, 1.2e3"}}, "routes_in_r²SCAN+rVV10": {"barrier for hopping, in the easiest direction": "Routes of this height span the whole plane. On the corrected potential one of them has 4 moves, of 0.6, 2.9, 2.7 and 2.9 Å, and advances by (-6.6, 3.8) Å."}, "sites_and_saddles_in_r²SCAN+rVV10": {"lowest site": {"nearest_neighbours_A": "1 N at 2.00, 1 N at 2.24, 1 Si at 2.37, 1 Si at 2.39", "height_over_the_clean_slab's_outermost_atom_A": 0.23, "most_displaced_atom_of_the_slab": "Si, by 0.40 Å", "adatom's_Bader_charge_e": 0.06, "adatom's_Hirshfeld_moment_muB": 0.75, "cell's_moment_muB": 1.0, "highest_filled_and_lowest_empty_level_at_the_sampled_k_points_from_the_vacuum_eV": {"r²SCAN+rVV10": [-5.94, -4.57], "HSE06+D3(BJ)": [-6.43, -4.0]}, "atoms_around_the_adatom_A": "Ir 0.00 0.00 0.00; N -0.15 1.91 -0.57; N -1.47 -1.62 -0.49; Si -2.31 -0.16 -0.51; Si 1.53 1.76 -0.48; N 2.02 -1.22 -0.47; N -2.20 0.73 -2.00; Si -1.11 2.08 -1.97; N 2.18 1.11 -1.96; Si 1.45 -2.72 -0.72; Si 2.77 -0.51 -1.87; Si -1.33 -2.57 -1.89; N 0.38 -2.92 -2.00; N -0.09 2.03 -3.39; N 2.28 3.38 -0.21; N -4.11 -0.35 -0.22; N -1.80 -1.73 -3.37"}, "saddle of the hop": {"energy_over_the_lowest_site_eV": 2.687, "nearest_neighbours_A": "1 N at 1.86, 1 Si at 2.31", "height_over_the_clean_slab's_outermost_atom_A": 1.37, "most_displaced_atom_of_the_slab": "Si, by 0.28 Å", "adatom's_Bader_charge_e": -0.12, "adatom's_Hirshfeld_moment_muB": 0.82, "cell's_moment_muB": 1.0, "highest_filled_and_lowest_empty_level_at_the_sampled_k_points_from_the_vacuum_eV": {"r²SCAN+rVV10": [-5.65, -4.33], "HSE06+D3(BJ)": [-6.23, -3.69]}, "adatom's_rough_share_of_the_motion_along_the_path": 0.83, "atoms_around_the_adatom_A": "Ir 0.00 0.00 0.00; N 0.55 0.09 -1.78; Si -0.20 1.62 -1.63; N -1.94 1.58 -1.52; Si -2.61 0.00 -1.73; Si 1.06 -0.84 -3.11; N -1.98 -0.88 -3.08; N 0.36 -2.38 -3.05; N 0.32 2.51 -3.02; N -1.83 -3.31 -1.59; Si -1.37 -2.51 -3.00"}, "other site 1": {"energy_over_the_lowest_site_eV": 0.803, "nearest_neighbours_A": "1 N at 2.08, 1 N at 2.17, 1 Si at 2.27, 1 Si at 2.60", "height_over_the_clean_slab's_outermost_atom_A": 0.71, "most_displaced_atom_of_the_slab": "Si, by 0.39 Å", "adatom's_Bader_charge_e": -0.16, "adatom's_Hirshfeld_moment_muB": 0.88, "cell's_moment_muB": 1.0, "highest_filled_and_lowest_empty_level_at_the_sampled_k_points_from_the_vacuum_eV": {"r²SCAN+rVV10": [-5.6, -4.02]}, "atoms_around_the_adatom_A": "Ir 0.00 0.00 0.00; N -1.02 1.59 -0.87; N 0.56 -1.90 -0.89; Si 1.92 0.78 -0.93; Si -0.60 0.79 -2.41; N 1.09 0.63 -2.51; N -1.40 -0.75 -2.45; Si -0.37 -2.11 -2.36; N 3.05 -0.69 -0.71; Si 2.19 -2.08 -1.15; Si -1.83 2.99 -1.11; N 2.90 2.09 -0.93; Si -3.11 -0.94 -2.36; N -3.54 -1.74 -0.94"}}, "clean_surface": {"band_edges_on_a_Γ_centred_3x3_mesh_from_the_vacuum_eV": {"r²SCAN+rVV10": [-6.19, -3.34], "HSE06+D3(BJ)": [-6.75, -3.02]}, "the_same_at_the_k_points_of_the_adatom's_runs,_which_can_miss_the_edges": {"r²SCAN+rVV10": [-6.19, -3.35], "HSE06+D3(BJ)": [-6.75, -3.03]}}, "free_atom": {"moment_muB": {"r²SCAN+rVV10": 3.0, "rev-vdW-DF2": 3.0, "PBEsol": 3.0, "HSE06+D3(BJ)": 3.0}}, "run_times": ["r²SCAN+rVV10 relaxation of a clean slab (123 atoms): 97 s on 16 vCPUs (AMD EPYC).", "search for sites and paths on the learned potential PET-MAD-S v1.6.0 (124 atoms): 985 s on 16 vCPUs (AMD EPYC).", "r²SCAN+rVV10 single points that steer the search in the DFT code, 9 runs (124 atoms): 172 to 870 s each on 16 vCPUs (AMD EPYC, AMD EPYC 9755, Intel Xeon, Intel Xeon Platinum 8259CL).", "search for sites and paths on the learned potential PET-MAD-S v1.6.0, corrected to the DFT points so far, 3 runs (124 atoms): 651 to 2,200 s each on 16 vCPUs (AMD EPYC, Intel Xeon).", "r²SCAN+rVV10 points that settle a minimum, and its search for lower states, in the DFT code, 2 runs (124 atoms): 494 to 1,635 s each on 16 vCPUs (AMD EPYC, Intel Xeon).", "r²SCAN+rVV10 points that settle a saddle, and its search for lower states, in the DFT code (124 atoms): 581 s on 16 vCPUs (Intel Xeon).", "r²SCAN+rVV10 single point of a clean slab, with the search for lower states, in the DFT code (123 atoms): 81 s on 16 vCPUs (AMD EPYC).", "r²SCAN+rVV10 states of a free atom in the DFT code (1 atoms): 242 s on 8 vCPUs (AMD EPYC).", "r²SCAN+rVV10 single point of a clean slab, for its band edges, in the DFT code (123 atoms): 9 s on one H200.", "r²SCAN+rVV10 single points for the adatom's vibrations in the DFT code, 2 runs (124 atoms): 258 to 444 s each on 16 vCPUs (AMD EPYC, Intel Xeon).", "rev-vdW-DF2 relaxation of a clean slab, 2 runs (123 atoms): 43 to 146 s each on 16 vCPUs (AMD EPYC).", "rev-vdW-DF2 single point of a clean slab, with the search for lower states, in the DFT code (123 atoms): 86 s on 16 vCPUs (AMD EPYC).", "rev-vdW-DF2 states of a free atom in the DFT code (1 atoms): 81 s on 8 vCPUs (AMD EPYC).", "rev-vdW-DF2 points that settle a minimum, and its search for lower states, in the DFT code (124 atoms): 475 s on 16 vCPUs (Intel Xeon 6975P-C).", "rev-vdW-DF2 points that settle a saddle, and its search for lower states, in the DFT code (124 atoms): 248 s on 16 vCPUs (AMD EPYC).", "PBEsol relaxation of a clean slab, 2 runs (123 atoms): 29 to 96 s each on 16 vCPUs (AMD EPYC).", "PBEsol single point of a clean slab, with the search for lower states, in the DFT code (123 atoms): 79 s on 16 vCPUs (AMD EPYC).", "PBEsol states of a free atom in the DFT code (1 atoms): 33 s on 8 vCPUs (AMD EPYC).", "PBEsol points that settle a minimum, and its search for lower states, in the DFT code (124 atoms): 265 s on 16 vCPUs (Intel Xeon).", "PBEsol points that settle a saddle, and its search for lower states, in the DFT code (124 atoms): 224 s on 16 vCPUs (AMD EPYC).", "HSE06+D3(BJ) single point of a clean slab, with the search for lower states, in the DFT code (123 atoms): 34 s on one H100.", "HSE06+D3(BJ) states of a free atom in the DFT code (1 atoms): 86 s on 8 vCPUs (AMD EPYC).", "HSE06+D3(BJ) single point of a clean slab, for its band edges, in the DFT code (123 atoms): 9 s on one H100.", "HSE06+D3(BJ) single points, with the search for lower states, in the DFT code (124 atoms): 1,818 s on 32 vCPUs (Intel Xeon)."]}